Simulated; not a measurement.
{"formula": "CaIrO3", "space_group": "P6_322", "property": "phonon spectrum", "method": {"name": "harmonic phonons by finite displacements in r²SCAN", "program": "Our DFT code for the forces and phonopy 4.13 for the interpolation, with our own scripts for the force constants and sums", "known_error": "In our tests of r²SCAN, 11 of 136 crystals with a measured structure had an imaginary mode, and in 7 crystals whose lowest mode was at 20i to 73i cm⁻¹, VASP's lay within 9 cm⁻¹ of it."}, "notes": ["The force constants are from frozen waves at 4 distinct wavevectors, on a superlattice that is at least 10 Å across.", "The electrons are smeared by 0.15 eV, which weakens any anomaly that comes from the Fermi surface.", "The zone's boundary is listed only where a wave doubles the cell.", "The k-points can move a metal's low modes far: in our tests a denser mesh raised one by half in one metal, and made a large imaginary one real in another.", "The spectrum is that of this magnetic state, and weak moments that the real metal lacks could hide an instability.", "A negative frequency is an imaginary one.", "The values leave out spin–orbit coupling.", "The remaining notes are on the crystal's structure and ground state.", "Without a U, r²SCAN can turn an insulating oxide or halide with moments into a metal.", "r²SCAN can give a metal moments that are too large, or that the real one lacks, and can choose the wrong order."], "caution": "Some of these results are doubtful; see the notes after them.", "values": {"has_imaginary_modes": true, "most_imaginary_frequency_cm-1": -46, "most_imaginary_at": "L", "highest_frequency_cm-1": 653, "optical_frequencies_at_gamma_cm-1": [111, 164, 164, 196, 217, 217, 219, 219, 245, 256, 256, 259, 368, 372, 372, 461, 461, 478, 501, 501, 509, 509, 522, 573, 573, 580, 653], "frequencies_at_zone_boundary_cm-1": {"L": [-46, -46, 96, 96, 109, 109, 170, 170, 208, 208, 222, 222, 296, 296, 317, 317, 334, 334, 461, 461, 478, 478, 489, 489, 545, 545, 563, 563, 591, 591], "M": [42, 61, 102, 140, 165, 169, 171, 172, 192, 204, 228, 243, 250, 266, 293, 352, 369, 376, 461, 474, 480, 504, 506, 507, 511, 511, 566, 575, 583, 647], "A": [61, 61, 88, 88, 110, 110, 183, 183, 200, 200, 228, 228, 309, 309, 322, 322, 323, 323, 465, 465, 476, 476, 487, 487, 531, 531, 565, 565, 609, 609]}, "dispersion_cm-1": {"(ζ, 0, 0)": {"ζ = 0": [0, 0, 0, 111, 164, 164, 196, 217, 217, 219, 219, 245, 256, 256, 259, 368, 372, 372, 461, 461, 478, 501, 501, 509, 509, 522, 573, 573, 580, 653], "ζ = 1/4*": [32, 40, 71, 129, 163, 167, 177, 191, 195, 224, 233, 239, 250, 266, 274, 361, 370, 374, 461, 467, 479, 502, 505, 509, 510, 522, 563, 575, 580, 652], "ζ = 1/2": [42, 61, 102, 140, 165, 169, 171, 172, 192, 204, 228, 243, 250, 266, 293, 352, 369, 376, 461, 474, 480, 504, 506, 507, 511, 511, 566, 575, 583, 647]}, "(ζ, ζ, 0)": {"ζ = 0": [0, 0, 0, 111, 164, 164, 196, 217, 217, 219, 219, 245, 256, 256, 259, 368, 372, 372, 461, 461, 478, 501, 501, 509, 509, 522, 573, 573, 580, 653], "ζ = 1/3*": [42, 73, 73, 156, 167, 167, 173, 173, 205, 205, 222, 228, 249, 284, 284, 351, 372, 372, 468, 468, 482, 506, 507, 507, 513, 513, 532, 580, 625, 625], "ζ = 1/2": [42, 61, 102, 140, 165, 169, 171, 172, 192, 204, 228, 243, 250, 266, 293, 352, 369, 376, 461, 474, 480, 504, 506, 507, 511, 511, 566, 575, 583, 647]}, "(0, 0, ζ)": {"ζ = 0": [0, 0, 0, 111, 164, 164, 196, 217, 217, 219, 219, 245, 256, 256, 259, 368, 372, 372, 461, 461, 478, 501, 501, 509, 509, 522, 573, 573, 580, 653], "ζ = 1/4*": [-61, 50, 54, 132, 144, 153, 183, 205, 206, 214, 227, 227, 262, 276, 283, 353, 358, 360, 457, 463, 478, 490, 500, 505, 508, 532, 557, 578, 589, 638], "ζ = 7/24*": [-64, 57, 64, 125, 147, 152, 172, 204, 204, 205, 227, 227, 268, 283, 289, 347, 353, 355, 457, 464, 479, 485, 496, 504, 509, 538, 553, 577, 591, 634], "ζ = 1/2": [61, 61, 88, 88, 110, 110, 183, 183, 200, 200, 228, 228, 309, 309, 322, 322, 323, 323, 465, 465, 476, 476, 487, 487, 531, 531, 565, 565, 609, 609]}}, "density_of_states": {"bin_width_cm-1": 40, "percent_of_modes": [1, 3, 5, 6, 11, 11, 5, 5, 6, 4, 0, 9, 13, 7, 7, 2, 1], "percent_imaginary": 2.6}, "mean_frequency_cm-1": null, "zero_point_energy_meV_per_atom": null, "vibrational_entropy_J_per_K_mol_atoms": null, "isochoric_heat_capacity_J_per_K_mol_atoms": null}, "measured": ["Measured on CaIrO3 (Cmcm): highest zone-centre phonon 712 cm⁻¹ (powder, Raman spectroscopy)."], "structure": {"cell": {"a": 5.49, "c": 5.179}, "sites": [["Ca", "2c", "1/3", "2/3", 0.25], ["Ir", "2b", 0, 0, 0.25], ["O", "6g", 0.7167, 0, 0]], "relaxed_in": "r²SCAN", "starting_structure": "a calculated one from the Alexandria database"}, "ground_state": {"method": "r²SCAN", "program": "our DFT code", "energy_above_hull_meV_per_atom": 84, "magnetic_order": "ferromagnetic", "kind_of_order_is_decided_in_this_method": false}, "notes_on_the_results": {"notes": ["The imaginary modes weren't calculated again with more k-points, although too few can make one where the bands are steep.", "There are imaginary modes at 1 of the 4 wavevectors that were calculated. The lowest calculated mode is 46i cm⁻¹ at L. It has 75% of its kinetic energy on Ir and 20% on O, and moves the atoms mostly along c. So in r²SCAN the crystal would distort at 0 K, but that functional can invent such a mode in a magnetic metal. In our test it gave a stable ferromagnet (hcp Co) a mode of about 250i cm⁻¹ in two codes, where PBEsol has a real one at 266 cm⁻¹. The interpolation between the waves goes down to 88i cm⁻¹, which may be its own error.", "The sums over the modes don't count as values, since they need every mode to be real. With every imaginary mode, which is 2.6% of all, taken as a real one of the same size, the sums over the zone give a mean frequency of 334 cm⁻¹, a zero-point energy of 62.1 meV per atom, and at 298 K an entropy of 20.9 and a heat capacity of 19.6 J/(K·mol of atoms). The lowest gap in the spectrum runs from 376 to 455 cm⁻¹.", "It's calculated as a metal, without LO–TO splitting, so if the real crystal has a gap, the top of each band of modes may be too low.", "The forces are those of its calculated ferromagnetic order at 0 K.", "The dispersion's lines are in the reciprocal axes of the conventional cell, and run from Γ up to the wave that doubles the primitive cell. A point with * is interpolated, which is least sure for the lowest branches, and can make a real mode imaginary. A mode with * that lies below the lowest calculated one may be the interpolation's own error. Here the interpolation may well make the lowest modes too soft.", "The remaining notes are on the crystal's structure and ground state.", "The crystal lies 84 meV per atom above another structure of this formula, a measured one (COD 9010357) in space group Cmcm.", "The magnetic order is undecided, since the lowest states are too close to rank with confidence.", "The Ir ions lie on a symmetry axis and, by a rough count from the net moment, may have their d level partly filled, and no run started from a Jahn–Teller distortion that alternates from ion to ion. So r²SCAN could have missed a gap that needs such a distortion, or an order of the orbitals or charges.", "The moments vanish in a run with spin–orbit coupling, so the magnetic order that is given may exist only without it."]}, "run_times": {"this_property": ["Our DFT code, r²SCAN single point (10 atoms, 640 k-points, spin-polarised): 48 s on 4 vCPUs (AMD EPYC).", "Our DFT code, r²SCAN single point, 28 runs (spin-polarised): from 37 s (10 atoms, 640 k-points) to 2.2 min (20 atoms, 320 k-points) on 16 vCPUs, summing to 38 min.", "phonopy, phonon spectrum and thermal properties from given force constants (10 atoms): 2 s on 4 vCPUs (AMD EPYC).", "phonopy, phonon density of states from given force constants (10 atoms): 2 s on 4 vCPUs (AMD EPYC).", "phonopy, phonon dispersion from given force constants (10 atoms): 2 s on 4 vCPUs (AMD EPYC).", "Together these used 10 vCPU-hours."]}}